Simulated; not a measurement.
{"formula": "C16H11ClN2OS2", "space_group": "P-1", "property": "electric field gradients and quadrupole couplings", "method": {"name": "r²SCAN+rVV10", "program": "dft", "known_error": "In our tests on 74 crystals, 83 quadrupole couplings of various elements lay typically 10% from the measured ones, and within 25% four times in five, though small ones can be far off."}, "notes": ["The gradients are for atoms at rest. Vzz is the tensor's principal value of largest size. A coupling is the size of eQVzz/h, for the isotope's tabulated quadrupole moment Q (Stone, IAEA, INDC(NDS)-0833, 2021). A site's number counts its element's sites in the structure's order.", "Our tests had no ²H, and no ¹⁴N in a molecule. Where water or a CH₃, NH₃ or NH₄ group turns, a measured coupling is an average, and can be far smaller.", "The remaining notes are on the crystal's structure and ground state.", "In a crystal of molecules, the gap in r²SCAN+rVV10 was typically 35 to 45% narrower than by G₀W₀ in our tests."], "caution": "Some of these results are doubtful; see the notes after them.", "structure": {"cell": {"a": 7.981, "b": 8.812, "c": 12.142, "alpha": 104.5, "beta": 93.13, "gamma": 113.71}, "sites": [["C", "2i", 0.0367, 0.3267, 0.2898], ["C", "2i", 0.0426, 0.1847, 0.2111], ["C", "2i", 0.1668, 0.2174, 0.5551], ["C", "2i", 0.1716, 0.2896, 0.6714], ["C", "2i", 0.2019, 0.458, 0.357], ["C", "2i", 0.2112, 0.1753, 0.1986], ["C", "2i", 0.2188, 0.0268, 0.11], ["C", "2i", 0.2413, 0.7175, 0.0653], ["C", "2i", 0.2549, 0.1097, 0.5211], ["C", "2i", 0.2531, 0.4755, 0.9332], ["C", "2i", 0.2601, 0.2489, 0.7546], ["C", "2i", 0.2636, 0.3106, 0.8799], ["C", "2i", 0.3448, 0.0704, 0.6038], ["C", "2i", 0.3438, 0.1367, 0.7197], ["C", "2i", 0.371, 0.45, 0.348], ["C", "2i", 0.3749, 0.3086, 0.2682], ["H", "2i", 0.0856, 0.9181, 0.8424], ["H", "2i", 0.0939, 0.6643, 0.7029], ["H", "2i", 0.0937, 0.2448, 0.4905], ["H", "2i", 0.1036, 0.3737, 0.6975], ["H", "2i", 0.097, 0.9606, 0.0417], ["H", "2i", 0.252, 0.0555, 0.4301], ["H", "2i", 0.3434, 0.0677, 0.0715], ["H", "2i", 0.4087, 0.1037, 0.785], ["H", "2i", 0.4146, 0.9875, 0.5782], ["H", "2i", 0.4975, 0.5542, 0.4016], ["H", "2i", 0.5073, 0.3042, 0.2582], ["O", "2i", 0.2794, 0.228, 0.9445], ["N", "2i", 0.2568, 0.7357, 0.9606], ["N", "2i", 0.2629, 0.5969, 0.8867], ["S", "2i", 0.2225, 0.8672, 0.1806], ["S", "2i", 0.2365, 0.5258, 0.0789], ["Cl", "2i", 0.2007, 0.6391, 0.4552]], "relaxed_in": "r²SCAN+rVV10", "starting_structure": "a measured one from the Crystallography Open Database"}, "values": {"sites": {"C1": {"Vzz_1e21_V_per_m2": 2.53, "asymmetry": 0.24}, "C2": {"Vzz_1e21_V_per_m2": 3.09, "asymmetry": 0.05}, "C3": {"Vzz_1e21_V_per_m2": 3.05, "asymmetry": 0.01}, "C4": {"Vzz_1e21_V_per_m2": 3.39, "asymmetry": 0.15}, "C5": {"Vzz_1e21_V_per_m2": -3.65, "asymmetry": 0.71}, "C6": {"Vzz_1e21_V_per_m2": 2.34, "asymmetry": 0.66}, "C7": {"Vzz_1e21_V_per_m2": 3.31, "asymmetry": 0.35}, "C8": {"Vzz_1e21_V_per_m2": -1.42, "asymmetry": 0.43}, "C9": {"Vzz_1e21_V_per_m2": 3.44, "asymmetry": 0.1}, "C10": {"Vzz_1e21_V_per_m2": -2.19, "asymmetry": 0.54}, "C11": {"Vzz_1e21_V_per_m2": 2.17, "asymmetry": 0.66}, "C12": {"Vzz_1e21_V_per_m2": 4.29, "asymmetry": 0.25}, "C13": {"Vzz_1e21_V_per_m2": 3.01, "asymmetry": 0.11}, "C14": {"Vzz_1e21_V_per_m2": 3.43, "asymmetry": 0.13}, "C15": {"Vzz_1e21_V_per_m2": 2.71, "asymmetry": 0.27}, "C16": {"Vzz_1e21_V_per_m2": 3.04, "asymmetry": 0.04}, "H1": {"Vzz_1e21_V_per_m2": 2.77, "asymmetry": 0.07, "isotope": "2H", "quadrupole_coupling_size_MHz": 0.192, "highest_NQR_line_MHz": 0.147}, "H2": {"Vzz_1e21_V_per_m2": 2.88, "asymmetry": 0.07, "isotope": "2H", "quadrupole_coupling_size_MHz": 0.199, "highest_NQR_line_MHz": 0.153}, "H3": {"Vzz_1e21_V_per_m2": 2.88, "asymmetry": 0.06, "isotope": "2H", "quadrupole_coupling_size_MHz": 0.199, "highest_NQR_line_MHz": 0.152}, "H4": {"Vzz_1e21_V_per_m2": 2.88, "asymmetry": 0.06, "isotope": "2H", "quadrupole_coupling_size_MHz": 0.199, "highest_NQR_line_MHz": 0.152}, "H5": {"Vzz_1e21_V_per_m2": 2.76, "asymmetry": 0.03, "isotope": "2H", "quadrupole_coupling_size_MHz": 0.191, "highest_NQR_line_MHz": 0.145}, "H6": {"Vzz_1e21_V_per_m2": 2.88, "asymmetry": 0.05, "isotope": "2H", "quadrupole_coupling_size_MHz": 0.199, "highest_NQR_line_MHz": 0.152}, "H7": {"Vzz_1e21_V_per_m2": 2.73, "asymmetry": 0.02, "isotope": "2H", "quadrupole_coupling_size_MHz": 0.189, "highest_NQR_line_MHz": 0.142}, "H8": {"Vzz_1e21_V_per_m2": 2.86, "asymmetry": 0.04, "isotope": "2H", "quadrupole_coupling_size_MHz": 0.198, "highest_NQR_line_MHz": 0.151}, "H9": {"Vzz_1e21_V_per_m2": 2.88, "asymmetry": 0.06, "isotope": "2H", "quadrupole_coupling_size_MHz": 0.199, "highest_NQR_line_MHz": 0.152}, "H10": {"Vzz_1e21_V_per_m2": 2.86, "asymmetry": 0.06, "isotope": "2H", "quadrupole_coupling_size_MHz": 0.198, "highest_NQR_line_MHz": 0.151}, "H11": {"Vzz_1e21_V_per_m2": 2.82, "asymmetry": 0.07, "isotope": "2H", "quadrupole_coupling_size_MHz": 0.195, "highest_NQR_line_MHz": 0.15}, "O": {"Vzz_1e21_V_per_m2": -17.6, "asymmetry": 0.18, "isotope": "17O", "quadrupole_coupling_size_MHz": 10.9, "highest_NQR_line_MHz": 3.24}, "N1": {"Vzz_1e21_V_per_m2": -8.98, "asymmetry": 0.57, "isotope": "14N", "quadrupole_coupling_size_MHz": 4.44, "highest_NQR_line_MHz": 3.96}, "N2": {"Vzz_1e21_V_per_m2": -10.0, "asymmetry": 0.11, "isotope": "14N", "quadrupole_coupling_size_MHz": 4.95, "highest_NQR_line_MHz": 3.84}, "S1": {"Vzz_1e21_V_per_m2": -21.6, "asymmetry": 0.91, "isotope": "33S", "quadrupole_coupling_size_MHz": 36.3, "highest_NQR_line_MHz": 20.5}, "S2": {"Vzz_1e21_V_per_m2": 15.0, "asymmetry": 0.58, "isotope": "33S", "quadrupole_coupling_size_MHz": 25.2, "highest_NQR_line_MHz": 13.3}, "Cl": {"Vzz_1e21_V_per_m2": 34.5, "asymmetry": 0.14, "Vzz_axis": "towards a neighbouring C", "isotope": "35Cl", "quadrupole_coupling_size_MHz": 68.1, "highest_NQR_line_MHz": 34.2}}}, "ground_state": {"method": "r²SCAN+rVV10", "program": "dft", "energy_above_hull_meV_per_atom": 301, "magnetic_order": "none"}, "notes_on_the_results": {"notes": ["By Löwdin's projections, Cl's p orbital along the axis of Vzz holds 1.28 electrons, and the two across it 1.94 each on average. These counts move charge from anions to cations, so they compare only between sites with like neighbours, and to about 0.03 electron. In our tests such counts followed large changes of a gradient, but not always those of about 10%.", "Where the asymmetry is near 1, Vzz's sign and axis say little.", "The remaining notes are on the crystal's structure and ground state.", "Its volume ends 7% smaller than in the measured structure from which it began. The calculation leaves out thermal and zero-point expansion."]}, "run_times": {"this_property": ["r²SCAN+rVV10 single point with electric field gradients (66 atoms, 60 k-points): 27 s on 16 vCPUs (AMD EPYC).", "r²SCAN+rVV10 single point (66 atoms, 60 k-points): 87 s on 16 vCPUs (Intel Xeon).", "Together these used 30 vCPU-minutes."]}}